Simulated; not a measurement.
{"formula": "In2AlAsSe3", "space_group": "Cm", "property": "relaxed structure and formation energy", "method": {"name": "r²SCAN+rVV10", "program": "dft", "known_error": "On compounds with a large volume per atom in our tests, it missed measured formation enthalpies by 0.06 eV per atom and volumes by 1.7% on average. Its competing phases and elements may have used any of our builds. Put on one zero, their energies agreed within 0.13 meV per atom in nine of ten, but about one magnetic run in fifty ended in another state."}, "notes": ["A learned potential took the relaxation's first steps, and DFT finished it. No distortion of lower symmetry was looked for, except any that an order of spins or orbitals brings, so the crystal may be unstable against one.", "The hull is built from a list of measured and predicted phases of these elements, in the same method. Most of those were relaxed by a learned potential and then loosely by DFT, which in a few left the potential's cell as it was.", "A label such as In1 counts that element's sites, in the structure's order.", "The formation energy is relative to fcc In, fcc Al, grey As and trigonal Se.", "Our list of phases has no other structure of this formula, so none was compared."], "caution": "Some of these results are doubtful; see the notes after them.", "structure": {"cell": {"a": 13.566, "b": 4.05, "c": 7.021, "beta": 99.1}, "sites": [["In", "2a", 0, 0, 0], ["In", "2a", 0.2593, 0, 0.727], ["Al", "2a", 0.4927, 0, 0.4939], ["As", "2a", 0.0625, 0, 0.6678], ["Se", "2a", 0.3204, 0, 0.4061], ["Se", "2a", 0.5778, 0, 0.211], ["Se", "2a", 0.8061, 0, 0.9679]], "relaxed_in": "r²SCAN+rVV10", "before_relaxation": {"source": "a calculated one, made by putting other elements into a structure from the Materials Project or the Crystallography Open Database and relaxing it with the learned potential PET-OMat", "space_group": "Cm", "cell": {"a": 13.869, "b": 4.113, "c": 7.15, "beta": 98.47}, "sites": [["In", "2a", 0, 0, 0], ["In", "2a", 0.2622, 0, 0.7308], ["Al", "2a", 0.4962, 0, 0.4982], ["As", "2a", 0.066, 0, 0.6699], ["Se", "2a", 0.3264, 0, 0.4137], ["Se", "2a", 0.5759, 0, 0.2102], ["Se", "2a", 0.8081, 0, 0.9696]]}}, "values": {"formation_energy_eV_per_atom": -0.674, "energy_above_hull_meV_per_atom": 34, "cohesive_energy_eV_per_atom": 3.56, "band_gap_eV": 0.91, "gap_is_direct": false, "least_direct_gap_eV": 0.92, "density_g_per_cm3": 4.96, "volume_Å3_per_atom": 27.21, "magnetic_order": "none", "dimensions_of_bonding": 3, "is_polar": true, "nearest_neighbours_Å": {"Al–Se": 2.32, "Al–As": 2.47, "In–Se": 2.52}, "neighbours": {"In1 and In2": "3 Se at 2.52 to 2.65 Å and 1 As at 2.60 to 2.64 Å [InSe₃As tetrahedron, angles 100 to 119°]", "Al": "2 Se at 2.32 and 2.45 Å and 2 As at 2.47 Å [AlSe₂As₂ tetrahedron, angles 102 to 115°]", "As": "2 Al at 2.47 Å and 2 In at 2.60 and 2.64 Å", "Se1": "1 Al at 2.32 Å and 1 In at 2.52 Å (Al–Se–In 103°)", "Se2": "1 Al at 2.45 Å and 2 In at 2.63 Å", "Se3": "3 In (1 at 2.60 and 2 at 2.65 Å)"}, "shortest_distances_of_other_pairs_Å": {"In–Al": 3.79}, "lowest_mixture_of_other_formulas": [{"formula": "InAlSe3", "space_group": "P6_1", "share_of_atoms": 0.714, "formation_energy_eV_per_atom": -0.847, "structure_is_from": "the Materials Project"}, {"formula": "InAs", "space_group": "F-43m", "share_of_atoms": 0.286, "formation_energy_eV_per_atom": -0.36, "structure_is_from": "the Materials Project"}], "energy_above_that_mixture_meV_per_atom": 34}, "notes_on_the_results": {"notes": ["Through its 1 As and 3 Se, In1 shares corners with 5 In (In–Se/As–In 101 to 109°) and 4 Al. Through its 1 As and 3 Se, In2 shares corners with 5 In (In–Se/As–In 100 to 109°) and 3 Al. Through its 2 As and 2 Se, Al shares corners with 7 In and 2 Al (Al–As–Al 110°).", "No moments survive from a start with parallel spins.", "The band gap is indirect, from a point near k = (0.67, 0, −0.08) to Γ. The least direct gap lies at Γ. Here k is in the reciprocal axes of the conventional cell.", "At its size, the gap in r²SCAN+rVV10 is typically 20 to 40% too narrow, by our tests, and can be under half the real one."]}, "run_times": {"relaxation_and_ground_state": ["The learned potential PET-MAD, first guess at the structure, which DFT may not use (7 atoms): 11 s on 4 vCPUs (Intel Xeon).", "r²SCAN+rVV10 single point, 2 runs (7 atoms): 20 s (60 k-points, spin-polarised) and 60 s (225 k-points) on 4 vCPUs (Intel Xeon).", "r²SCAN+rVV10 relaxation (7 atoms, 96 k-points, 6 steps): 14 s on 16 vCPUs (Intel Xeon).", "r²SCAN+rVV10 single point with band energies (7 atoms, 128 k-points, bands at 181 k-points): 38 s on 16 vCPUs (Intel Xeon).", "r²SCAN+rVV10 single point with band energies (7 atoms, 128 k-points, bands at 15 k-points): 14 s on 4 vCPUs (Intel Xeon).", "Together these used 21 vCPU-minutes."]}}